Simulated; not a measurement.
{"formula": "Bi2MnPtO8", "space_group": "Cmmm", "property": "altermagnetism and spin splitting", "method": {"name": "r²SCAN", "program": "dft", "known_error": "Its classing of a given order agreed with a second analysis for all 137 antiferromagnets in our tests, so it is as sure as the calculated order and structure."}, "notes": ["In the calculated order, spins are opposed in all of the Mn–Mn pairs at 4.76 Å and in none at 6.61 Å. The real crystal's pattern can be another.", "The values leave out spin–orbit coupling.", "The remaining notes are on the crystal's structure and ground state.", "Without a U, r²SCAN can turn an insulating oxide or halide with moments into a metal.", "r²SCAN can give a metal moments that are too large, or that the real one lacks, and can choose the wrong order."], "structure": {"cell": {"a": 6.698, "b": 6.755, "c": 6.61}, "sites": [["Bi", "4k", 0, 0, 0.2471], ["Mn", "2b", 0.5, 0, 0], ["Pt", "2c", 0.5, 0, 0.5], ["O", "4g", 0.2157, 0, 0], ["O", "4h", 0.2053, 0, 0.5], ["O", "8n", 0, 0.3248, 0.2444]], "relaxed_in": "r²SCAN", "starting_structure": "a calculated one from the Alexandria database"}, "values": {"is_altermagnet": false, "largest_spin_moment_within_a_sphere_μB": 2.94}, "ground_state": {"method": "r²SCAN", "program": "dft", "energy_above_hull_meV_per_atom": 176, "magnetic_order": "antiferromagnetic"}, "notes_on_the_results": {"notes": ["It isn't an altermagnet, since a translation takes one spin's atoms to the other's, which makes the two spins' bands the same at every k-point. None of the orders that were searched is one."]}}